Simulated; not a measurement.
{"formula": "Ti2GeC", "space_group": "P6_3/mmc", "property": "sound speeds, the Debye temperature, and rough estimates of the thermal conductivity", "method": {"name": "Christoffel's equation for sound, starting from the crystal as relaxed in r²SCAN", "program": "VASP 6.6.1", "run_in": "r²SCAN", "by_quantity": ["Debye temperature, longitudinal speed of sound, transverse speed of sound: r²SCAN, from the elastic constants"], "in_general": "The elastic constants, from strained cells in the ground state's own method, give the speeds and the Debye temperature. Cahill's model gives the conductivity of a glass, and Slack's formula a rough one for the crystal, with no scattering calculated and the anharmonicity guessed from Poisson's ratio. In our test on 51 measured crystals, with r²SCAN's elastic constants, Slack's was typically off by a factor of 2.6, either way. The ground state's own program gives the stresses. Our own scripts fit the elastic constants to them, and apply the published formulas."}, "values": {"longitudinal_sound_speed_of_a_polycrystal_in_km/s": 7.53, "shear_sound_speed_of_a_polycrystal_in_km/s": 4.51, "Debye_mean_of_the_sound_speeds_in_km/s": 4.99, "highest_sound_speed_in_any_direction_in_km/s": 7.66, "lowest_sound_speed_in_any_direction_in_km/s": 4.31, "acoustic_impedance_of_a_polycrystal_in_MRayl": 42.4, "Debye_temperature_from_the_elastic_constants_in_K": 627, "least_lattice_thermal_conductivity_at_300_K_by_Cahill's_model_in_W/(m_K)": 1.29, "lattice_thermal_conductivity_at_300_K_by_Slack's_formula_in_W/(m_K)": null}, "structure": {"cell": {"a": 3.086, "c": 12.895}, "sites": [["Ti", "4f", "1/3", "2/3", 0.5893], ["Ge", "2c", "1/3", "2/3", 0.25], ["C", "2a", 0, 0, 0]], "relaxed_in": "r²SCAN", "starting_structure": "a calculated one from the Materials Project"}, "notes_on_the_results": {"notes": ["Sound, from the elastic constants by VASP's r²SCAN: in a polycrystal 7.53 km/s lengthwise and 4.51 in shear, from a bulk modulus of 167 GPa, a shear modulus of 114 GPa and a density of 5.63 g/cm³. Its acoustic impedance is 42.4 MRayl.", "The three waves' speeds in km/s are 7.38, 4.70 and 4.45 along a; 7.48, 4.70 and 4.70 along c. Over all directions they range from 4.31 to 7.66.", "Debye temperature: 627 K, from a mean speed of 4.99 km/s, which is over the single crystal's directions and weights the slowest waves most.", "Cahill's model gives 1.29 W/(m K) at 300 K for the conductivity that its lattice would have as a glass, which is roughly the least that it could have.", "In r²SCAN it is a metal, whose electrons carry and scatter heat, so Slack's estimate is left out."]}, "run_times": {"this_calculation": ["The learned potential PET-OMat, finite-difference Hessian to precondition DFT's relaxation, 4 runs (8 atoms): 9 to 11 s each on 4 vCPUs (AMD EPYC), summing to 40 s.", "VASP, r²SCAN relaxation in a fixed cell for the elastic constants, 2 runs (8 atoms, 2,904 k-points): 12 min (3 steps) and 18 min (4 steps) on 16 vCPUs (AMD EPYC).", "VASP, r²SCAN relaxation in a fixed cell for the elastic constants, 2 runs (8 atoms, 2,904 k-points): 55 min (3 steps) and 62 min (4 steps) on 32 vCPUs (AMD EPYC).", "Together these used 70 vCPU-hours."]}}